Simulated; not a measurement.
{"formula": "Bi3Ga5O12", "space_group": "Ia-3d", "property": "point defect", "of": {"defect": "interstitial H"}, "method": {"name": "r²SCAN supercell at one k-point, searched from several starting structures in PBEsol, corrected for its size, and set against HSE06's band edges", "program": "VASP 6.6.1, with our DFT code for the band edges and the permittivity, and pydefect 0.10.1 for the correction", "known_error": "Hydrogen's levels were 0.07 eV from measured ones on average in eight semiconductors, though in wide gaps it came out deep where a shallow state is also seen; formation energies were 0.5 eV off for Schottky and Frenkel pairs, nearly all in halides, and a like calculation of neutral oxygen vacancies was 0.8 eV off."}, "notes": ["Charges from +1 to −1 were calculated, in a supercell of 80 atoms whose images lie 10.9 Å apart. There, at one mean-value k-point, away from Γ, VASP relaxed nine defect structures with PBEsol, and then, with r²SCAN, the best at each charge that the defect held. A relaxation stops, often at its first step in the second functional, once it is predicted to gain under 4 meV more in the first or 8 meV in the second, and that gain is counted. One that runs out of steps may have up to 50 meV left. The size correction (after Kumagai and Oba) uses a static permittivity of 54.", "Only its likeliest places were calculated, so a lower one may have been missed. Only the nearest neighbours are listed, so longer bonds may be left out. In such a compound of Bi, HSE06's gap may be too wide as well as too narrow, and the levels' depths err with it. The edges' error also passes into the formation energies of charged states, and of those with a shallow or localised carrier.", "The remaining notes are on the crystal's structure and ground state.", "With spin–orbit coupling a gap in r²SCAN is usually too narrow, so it needn't be nearer the real one than the gap without."], "caution": "Some of these results are doubtful; see the notes after them.", "values": {"host_band_gap_eV": 4.41, "stable_charges": [1, -1], "transition_levels": [{"charges": "+1/-1", "above_valence_band_eV": 3.15, "below_conduction_band_eV": 1.26}], "formation_energy_with_fermi_level_at_valence_band_top_eV": {"+1": -1.33, "-1": 4.96}, "formation_energy_with_fermi_level_in_mid_gap_eV": 0.87, "growth_for_these_energies": {"favours_the_defect": "most", "chemical_potentials_from_elements_at_0_K_eV": {"H": -0.71}, "in_equilibrium_with": ["H₂ gas at 1000 K and 1 bar"]}}, "structure": {"cell": {"a": 12.534}, "sites": [["Bi", "24c", 0.125, 0, 0.25], ["Ga", "16a", 0, 0, 0], ["Ga", "24d", 0.375, 0, 0.25], ["O", "96h", 0.0311, 0.0514, 0.6478]], "relaxed_in": "r²SCAN", "starting_structure": "a calculated one from the Alexandria database"}, "ground_state": {"method": "r²SCAN", "program": "our DFT code", "energy_above_hull_meV_per_atom": 25, "magnetic_order": "none"}, "notes_on_the_results": {"notes": ["Aligned by the mean electrostatic potential, HSE06's valence-band top lies 0.55 eV below r²SCAN's, and its conduction-band bottom 0.21 eV above r²SCAN's, whose gap is 3.65 eV with the supercell's settings. These values leave out spin–orbit coupling, which narrows the ground state's gap by 0.59 eV. Unless it is said below, a deep level stays put while those edges move, so its depth changes by that edge's shift.", "The level (+1/−1) takes more than one electron at once (negative U), and there the charge 0 lies 0.62 eV higher with its electron self-trapped (and its self-interaction taken out).", "At a charge of +1, it has 1 O at 1.04 Å. At a charge of −1, it has 2 Ga at 1.73 Å.", "These further numbers aren't settled. The distortion that traps the electron costs 1.34 eV, so that its light would peak at 2.42 eV.", "With the Fermi level at the valence-band top, the formation energy is 2.43 eV at a charge of 0. By these runs that charge is never stable.", "H₂ is taken as no richer than at 1000 K and 1 bar, and all else is at 0 K. Steam and hydrogen's other gaseous compounds are counted only as solids at 0 K, so in a crystal that hydrogen reduces easily the true formation energy is higher. With the Fermi level less than 1.33 eV above the valence-band top its energy is below zero, so it would form until it had pushed the Fermi level back.", "The remaining notes are on the crystal's structure and ground state.", "The ground state's band edges weren't searched for again with spin–orbit coupling, so its gap with that may be too wide.", "Without spin–orbit coupling, a wide gap in r²SCAN of an oxide of Bi is typically within about 10% of the measured edge of absorption."]}, "run_times": {"this_property": ["Our DFT code, r²SCAN single point (80 atoms, 3×3×3 k-mesh): 11 s on 16 vCPUs (AMD EPYC).", "Our DFT code, HSE06 single point with band energies (80 atoms, 2×2×2 k-mesh, bands at 2 k-points): 6.7 min on 32 vCPUs (Intel Xeon).", "Our DFT code, r²SCAN single point with band energies (80 atoms, 3×3×3 k-mesh, bands at 4 k-points): 14 s on 16 vCPUs (AMD EPYC).", "Our DFT code, r²SCAN DFPT Γ-point phonons, permittivity and Born charges with their ground state (80 atoms, 3×3×3 k-mesh, further k-points of its own for the field's response): 8.0 min on 16 vCPUs (AMD EPYC).", "pydefect, finite-size charge corrections, 16 runs: 2 to 4 s each on 4 vCPUs (Intel Xeon), summing to 46 s.", "Its runs, timed or not, include those on the perfect crystal, and any on an element, but not those behind its hull of competing phases."]}}